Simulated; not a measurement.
{"material": "amorphous Si₅₆B₂₀La₁₄Y₁₀ oxide", "family": "silicate glasses and oxynitrides", "design": {"base": "Si", "second": "Y", "second_percent": 10, "third": "B", "third_percent": 20, "fourth": "La", "fourth_percent": 14, "nitrogen": 0}, "nominal_atomic_percent": {"B": 7.19, "La": 5.04, "O": 64.03, "Si": 20.14, "Y": 3.6}, "method": "One cell of this glass, which learned potentials quenched from the melt and DFT then relaxed. One cell's values scatter about the glass's. Springs kept the hot anions from pairing. So fast a quench leaves more disorder than a real glass has, and the composition may really crystallise or unmix. VASP then calculated the cells in r²SCAN+rVV10 at one k-point, without spin. A cell counts as relaxed if no force is over 0.15 eV/Å. A learned potential proposes how the ions follow a strain or a field, and directions in which it slides are pinned. That can leave one cell's modulus a fifth too high. The moduli are Voigt's averages, an upper bound. Neighbours are counted within 1.32 times the cation's usual distance to its three nearest anions, and their means are over the cations. The mean bond length averages each kind of bond's median. The formation energy is from the elements' crystals and molecules, whose runs had their own cutoff and k-meshes, with no correction. The electrons' responses are plain r²SCAN's. The spectrum is of independent electrons on a finer mesh, with the empty bands raised by HSE06's shift. Tauc's line is fitted where α is 30,000 to 200,000 per cm, and no gap is given where it ends well below the cells' lowest transitions. The index is at 633 nm, from ε∞ in a finite field, with that spectrum's dispersion.", "check_against_measurements": {"summary": "Against measurements on dense films and bulk glasses of oxides and oxynitrides, this method's mean error, and its root-mean-square error in a change, were: density 1% low and 5% (45 cases); Young's modulus 18% low and 21% (29 cases); index 1% high and 3% (34 cases); dielectric constant κ 3% low and 37% (76 cases); Tauc gap 13% low and 23% (31 cases, and 1 with no value). Over amorphous materials of all sorts, they were 1% high and 2% for 50 bond lengths, and 1% high and 13% for 53 coordination numbers. No formation energy or thermal conductivity was compared.", "properties": {"density": {"bar": "met", "least_change_taken_as_resolved": "12%"}, "Young's modulus": {"bar": "missed, with an error in a change of 21% (23% among films), against a bar of 11% and 64% for predicting no change", "least_change_taken_as_resolved": "26%"}, "refractive index": {"bar": "missed, with an error in a change of 4.1% among films, against a bar of 3.5% and 19% for predicting no change", "least_change_taken_as_resolved": "7%"}, "dielectric constant κ": {"bar": "missed, with an error in a change of 37% (45% among films), against a bar of 15% and 90% for predicting no change", "least_change_taken_as_resolved": "57%"}, "Tauc gap": {"bar": "missed, with an error in a change of 23%, against a bar of 9% and 39% for predicting no change", "least_change_taken_as_resolved": "26%"}, "mean bond length": {"bar": "missed, with an error in a change of 2.7% among films, against a bar of 2% and 22% for predicting no change", "least_change_taken_as_resolved": "4%"}, "mean coordination number": {"bar": "missed, with an error in a change of 13% (15% among films), against a bar of 10% and 69% for predicting no change", "least_change_taken_as_resolved": "17%"}}}, "atoms_in_the_cell": {"B": 7, "La": 5, "O": 64, "Si": 20, "Y": 4}, "density_g_per_cm3": 3.204, "youngs_modulus_gpa": 62.007, "mean_coordination": 4.5, "mean_bond_length_angstrom": 1.894, "formation_energy_ev_per_atom": -3.099, "bulk_modulus_gpa": 45.752, "shear_modulus_gpa": 24.333, "failures": [], "structure_from_the_learned_potential": {"cubic_cell_side_angstrom": 11.267, "positions_angstrom": {"B": [[10.206, 8.512, 10.815], [0.355, 0.062, 6.863], [2.14, 6.144, 9.329], [3.891, 6.954, 10.772], [2.965, 10.413, 10.333], [2.158, 5.371, 4.56], [2.752, 10.968, 7.965]], "La": [[7.028, 6.771, 11.167], [9.56, 6.862, 8.232], [5.676, 5.258, 8.366], [4.706, 7.581, 4.742], [0.179, 3.938, 2.922]], "O": [[8.22, 7.446, 2.045], [7.297, 2.547, 0.181], [5.827, 4.642, 10.773], [4.473, 9.114, 2.544], [10.09, 5.657, 2.624], [4.255, 4.099, 7.0], [4.011, 11.212, 7.551], [10.832, 3.53, 5.016], [5.517, 0.165, 0.917], [2.492, 10.148, 9.067], [4.582, 2.47, 0.163], [9.463, 7.454, 10.45], [3.03, 5.907, 8.317], [0.737, 3.115, 9.759], [9.546, 1.365, 4.241], [3.337, 0.436, 10.575], [5.129, 5.575, 3.895], [10.095, 8.995, 0.837], [6.206, 9.826, 7.503], [10.997, 9.185, 9.904], [9.406, 9.456, 5.129], [0.84, 5.683, 9.148], [0.651, 10.996, 1.875], [3.154, 0.924, 1.87], [8.859, 2.614, 6.551], [7.978, 8.11, 6.702], [10.968, 7.841, 6.699], [3.987, 1.777, 5.087], [7.929, 4.951, 7.644], [1.78, 0.315, 7.21], [3.113, 9.472, 0.055], [6.106, 1.142, 6.504], [0.133, 8.503, 4.024], [2.648, 8.424, 4.696], [11.209, 1.397, 6.364], [8.516, 4.921, 10.803], [4.162, 7.265, 0.828], [1.016, 2.218, 0.982], [6.127, 0.745, 3.907], [1.625, 3.895, 7.343], [5.489, 7.282, 6.991], [1.994, 8.267, 2.096], [2.545, 6.678, 10.485], [6.781, 8.847, 4.435], [8.466, 2.814, 9.151], [6.047, 0.595, 9.098], [7.221, 7.579, 8.945], [10.826, 10.8, 7.888], [9.07, 10.953, 9.883], [1.157, 1.6, 3.526], [2.148, 4.064, 4.315], [0.357, 10.412, 5.671], [9.927, 2.643, 0.055], [6.209, 3.241, 4.683], [0.2, 0.615, 10.25], [8.602, 10.131, 2.612], [8.74, 7.0, 4.545], [4.893, 6.935, 9.908], [7.348, 9.31, 0.546], [10.329, 4.305, 8.011], [7.606, 5.068, 3.203], [5.779, 3.727, 2.075], [1.572, 6.228, 3.645], [2.637, 5.881, 5.758]], "Si": [[10.041, 2.209, 5.499], [6.136, 4.387, 3.532], [0.561, 4.165, 8.573], [5.586, 1.734, 5.035], [8.624, 8.978, 1.496], [8.158, 8.404, 5.109], [8.713, 6.238, 3.112], [5.619, 0.104, 7.65], [5.85, 3.398, 0.509], [1.609, 7.904, 3.626], [2.909, 4.906, 7.028], [6.601, 8.273, 7.612], [3.431, 8.624, 1.422], [8.815, 3.622, 7.783], [10.586, 10.73, 9.471], [4.164, 0.973, 0.601], [1.549, 1.014, 2.06], [10.937, 8.934, 5.574], [0.135, 2.084, 10.873], [8.571, 3.348, 10.702]], "Y": [[10.507, 10.902, 3.505], [6.272, 10.363, 2.754], [7.228, 0.19, 10.709], [2.026, 2.134, 5.499]]}}, "structure_relaxed_by_dft": {"cubic_cell_side_angstrom": 11.201, "positions_angstrom": {"B": [[10.131, 8.281, 10.734], [0.332, 0.079, 6.796], [2.167, 6.072, 9.296], [3.926, 6.856, 10.767], [2.934, 10.325, 10.227], [2.149, 5.342, 4.445], [2.722, 10.89, 7.875]], "La": [[7.094, 6.525, 0.014], [9.558, 6.909, 8.131], [5.642, 5.284, 8.281], [4.664, 7.639, 4.758], [0.077, 3.944, 2.847]], "O": [[8.17, 7.406, 2.16], [7.221, 2.306, 0.184], [5.902, 4.449, 10.543], [4.455, 9.079, 2.539], [10.132, 5.813, 2.922], [4.259, 4.114, 6.91], [3.995, 11.069, 7.435], [10.778, 3.52, 4.987], [5.452, 0.031, 0.73], [2.471, 10.046, 8.962], [4.509, 2.451, 0.326], [9.506, 7.124, 10.445], [3.006, 5.93, 8.218], [0.627, 2.952, 9.61], [9.395, 1.42, 4.216], [3.25, 0.436, 10.479], [5.191, 5.648, 3.87], [10.033, 8.847, 0.784], [6.259, 9.97, 8.113], [10.769, 8.976, 9.708], [9.371, 9.499, 5.064], [0.882, 5.565, 9.168], [0.601, 10.897, 1.794], [3.144, 0.758, 1.881], [8.754, 2.672, 6.549], [7.942, 8.429, 6.815], [10.95, 7.831, 6.584], [3.906, 1.759, 5.07], [7.907, 4.997, 7.72], [1.75, 0.356, 7.172], [3.161, 9.377, 11.193], [6.095, 0.952, 6.259], [0.095, 8.481, 3.911], [2.582, 8.419, 4.638], [11.075, 1.41, 6.343], [8.537, 4.652, 0.045], [4.178, 7.193, 0.882], [1.13, 2.142, 0.877], [5.958, 0.866, 3.625], [1.638, 3.865, 7.281], [5.476, 7.521, 7.034], [1.973, 8.267, 2.016], [2.589, 6.561, 10.467], [6.69, 9.026, 4.512], [8.555, 2.853, 9.191], [5.884, 1.12, 8.927], [7.263, 7.538, 9.0], [10.73, 10.678, 7.782], [8.964, 10.886, 9.778], [1.072, 1.57, 3.44], [2.106, 4.034, 4.191], [0.402, 10.41, 5.568], [9.898, 2.358, 0.167], [6.119, 3.236, 4.615], [0.23, 0.433, 10.17], [8.551, 10.101, 2.527], [8.505, 7.058, 4.727], [4.944, 6.822, 9.92], [7.306, 9.107, 0.49], [10.299, 4.35, 7.906], [7.689, 5.009, 3.345], [5.899, 3.904, 1.961], [1.609, 6.215, 3.527], [2.619, 5.843, 5.657]], "Si": [[9.917, 2.242, 5.48], [6.158, 4.419, 3.502], [0.562, 4.099, 8.509], [5.496, 1.72, 4.891], [8.577, 8.889, 1.476], [8.055, 8.552, 5.19], [8.676, 6.28, 3.302], [5.548, 0.275, 7.622], [5.874, 3.297, 0.466], [1.577, 7.884, 3.535], [2.9, 4.897, 6.944], [6.604, 8.39, 7.79], [3.439, 8.576, 1.397], [8.788, 3.656, 7.809], [10.467, 10.578, 9.36], [4.113, 0.914, 0.583], [1.54, 0.953, 2.004], [10.905, 8.934, 5.467], [0.156, 1.911, 10.781], [8.553, 3.132, 10.808]], "Y": [[10.409, 10.93, 3.436], [6.244, 10.334, 2.641], [6.967, 11.097, 10.292], [1.93, 2.135, 5.413]]}}, "run_times": ["melt and quench on the learned potential PET-MAD-S 1.6 (with VASP's single points, to correct its pressure), 6 runs (100 to 103 atoms): 6,202 to 6,878 s each on 4 vCPUs (AMD EPYC).", "r²SCAN+rVV10 relaxation in VASP, 6 runs (100 to 103 atoms): 503 to 4,855 s each on 16 vCPUs (AMD EPYC, Intel Xeon).", "r²SCAN response to a field in VASP, 4 runs (100 atoms): 1,839 to 2,749 s each on 16 vCPUs (AMD EPYC, Intel Xeon).", "r²SCAN+rVV10 force constants in VASP, 4 runs (100 atoms): 648 to 889 s each on 16 vCPUs (AMD EPYC, Intel Xeon).", "r²SCAN+rVV10 elastic constants in VASP, 6 runs (100 to 103 atoms): 1,051 to 1,396 s each on 16 vCPUs (AMD EPYC).", "HSE06 levels in VASP, 4 runs (100 atoms): 211 to 278 s each on 16 vCPUs (AMD EPYC).", "r²SCAN optical spectrum in VASP, 4 runs (100 atoms): 696 to 1,538 s each on 16 vCPUs (AMD EPYC).", "r²SCAN response to a field in VASP (again, by damped steps, as the Born charges had missed their sum rule), 2 runs (100 atoms): 1,591 to 5,753 s each on 16 vCPUs (AMD EPYC, Intel Xeon)."]}